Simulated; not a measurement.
{"formula": "Zn2Si2SbAs3", "space_group": "C2", "property": "point defect", "of": {"defect": "Si on Zn's site"}, "method": {"name": "HSE06 supercell at one k-point, with the atoms held where r²SCAN left them after a search in PBEsol, and corrected for its size", "program": "VASP 6.6.1, with our DFT code for the band gap and the permittivities, and pydefect 0.10.1 for the correction"}, "notes": ["Charges from +2 to 0 were calculated, in a supercell of 48 atoms whose images lie 10.6 Å apart. There, at one mean-value k-point, away from Γ, VASP relaxed eleven defect structures with PBEsol, and then, with r²SCAN, the best at each charge that the defect held. A relaxation stops, often at its first step in the second functional, once it is predicted to gain under 4 meV more in the first or 8 meV in the second, and that gain is counted. One that runs out of steps may have up to 50 meV left. The size correction (after Kumagai and Oba) uses a static permittivity of 13.1 to 13.9 by axis.", "Only the nearest neighbours are listed, so longer bonds may be left out."], "caution": "Some of these results are doubtful; see the notes after them.", "structure": {"cell": {"a": 12.498, "b": 5.71, "c": 5.738, "beta": 116.67}, "sites": [["Zn", "4c", 0.1306, 0, 0.8673], ["Si", "4c", 0.1291, 0.5255, 0.3906], ["Sb", "2a", 0, 0.2702, 0], ["As", "2b", 0, 0.755, 0.5], ["As", "4c", 0.2499, 0.2658, 0.7359]], "relaxed_in": "r²SCAN", "starting_structure": "a calculated one, made by putting other elements into a structure from the Materials Project or the Crystallography Open Database and relaxing it with the learned potential PET-OMat"}, "values": {"host_band_gap_eV": 1.38, "stable_charges": [2, 1, 0], "further_charges_may_be_stable": true, "transition_levels": [{"charges": "+2/+1", "above_valence_band_eV": 0.85, "below_conduction_band_eV": 0.53}, {"charges": "+1/0", "above_valence_band_eV": 1.01, "below_conduction_band_eV": 0.37}]}, "ground_state": {"method": "r²SCAN", "program": "our DFT code", "energy_above_hull_meV_per_atom": 32, "magnetic_order": "none"}, "notes_on_the_results": {"notes": ["VASP then ran HSE06 on three of the defect's structures and on the perfect cell, with the atoms held. Those are the states that were stable in r²SCAN or might become so, and the hybrid hasn't tested any other charge. The valence-band top is the perfect cell's highest level, moved by r²SCAN's step from its k-point to the true top, and the gap of 1.4 eV is HSE06's by our DFT code. These values leave out spin–orbit coupling, which narrows the ground state's gap by 0.09 eV.", "As the Fermi level rises through the gap, the defect's charge goes from +2 to +1, then 0. (+2/+1) lies 0.85 eV above the valence-band top and 0.53 eV below the conduction-band bottom. (+1/0) lies 1.01 eV above the valence-band top and 0.37 eV below the conduction-band bottom. No negative state was found to be stable in the gap.", "Counting from the valence-band top, the study from r²SCAN's energies, in the same gap, has (+2/+1) at 0.76 eV; (+1/0) at 0.98 eV.", "At a charge of +2, it has 3 As at 2.43 to 2.47 Å and 1 Sb at 2.60 Å, where Zn had 3 As at 2.44 to 2.48 Å and 1 Sb at 2.60 Å. At a charge of +1, with one unpaired electron and 60% of the atoms' spin on one Si and two As, it has 3 As at 2.45 to 2.49 Å and 1 Sb at 2.62 Å, where Zn had 3 As at 2.44 to 2.48 Å and 1 Sb at 2.60 Å. At a charge of 0, it has 3 As at 2.50 Å and 1 Sb at 2.67 Å, where Zn had 3 As at 2.44 to 2.48 Å and 1 Sb at 2.60 Å, and lies 0.4 Å off the site.", "No run was made at a negative charge, since the search stops where PBEsol shows no level of the defect's own for more electrons, so such a state isn't ruled out.", "The charge +1 is stable by only 0.08 eV, which is within this method's error, so it may not be stable at all.", "The remaining notes are on the crystal's structure and ground state.", "Without spin–orbit coupling, a narrow gap in r²SCAN of a compound of Sb, Te, Hg or Tl can be too wide as well as too narrow."], "on_the_method": {"known_error": "This sort of defect wasn't checked systematically, but donors' levels deeper than 0.1 eV were 0.3 eV from measured ones on average, and anion vacancies' 0.5 eV."}}, "run_times": {"this_property": ["Our DFT code, r²SCAN single point (8 atoms, 48 k-points): 6 s on 4 vCPUs (AMD EPYC 9R45).", "Our DFT code, HSE06 single point with band energies (8 atoms, 75 k-points, bands at 2 k-points): 1.7 min on 16 vCPUs (AMD EPYC).", "Our DFT code, r²SCAN single point with band energies (8 atoms, 5×5×5 k-mesh, bands at 4 k-points): 13 s on 4 vCPUs (Intel Xeon 6975P-C).", "Our DFT code, r²SCAN DFPT Γ-point phonons, permittivity and Born charges with their ground state (8 atoms, 128 k-points, 432-point k-mesh for the density and further k-points of its own for the field's response): 4.8 min on 16 vCPUs (AMD EPYC).", "pydefect, finite-size charge corrections, 10 runs: 2 to 4 s each on 4 vCPUs (AMD EPYC), summing to 30 s.", "Its runs, timed or not, include those on the perfect crystal, and the semilocal search for the defect's structures."]}}